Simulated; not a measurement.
{"formula": "LiMnF4", "space_group": "I4_1md", "property": "magnetic ground state among collinear orders", "method": {"name": "r²SCAN+U (U = 1.7 eV on Mn)", "program": "dft", "known_error": "On oxides and halides with a U in our tests, it told rightly whether a magnet has a net moment or is an antiferromagnet in 158 of 184, missed measured ordered moments by 0.3 μB on average, and gave an order to 10 of 11 that really have none. Its competing phases and elements may have used any of our builds. Put on one zero, their energies agreed within 0.13 meV per atom in nine of ten, but about one magnetic run in fifty ended in another state."}, "notes": ["The moments are spins alone, and a site's is that within a sphere whose radius is about 0.4 of its atom's shortest bond.", "A label such as F1 counts that element's sites, in the structure's order.", "In our tests on five chlorides and bromides, the gap in r²SCAN with a U was up to 1.5 eV too narrow. We have tested no fluoride, whose gap may be several eV too narrow."], "caution": "Some of these results are doubtful; see the notes after them.", "structure": {"cell": {"a": 6.76, "c": 5.84}, "sites": [["Li", "4a", 0, 0, 0], ["Mn", "4a", 0, 0, 0.4859], ["F", "8b", 0, 0.1837, 0.7265], ["F", "8b", 0, 0.1898, 0.2599]], "relaxed_in": "r²SCAN+U (U = 1.7 eV on Mn)", "starting_structure": "a calculated one from the Alexandria database"}, "values": {"magnetic_order": "ferromagnetic", "kind_of_order_is_decided_in_this_method": true, "net_moment_μB_per_formula_unit": 4.0, "magnetisation_T": 0.7, "site_moments_μB": {"Mn": 3.29, "F1": 0.04}, "list_of_orders": [{"order": "parallel spins", "energy_meV_per_magnetic_atom": 0}, {"order": "spins opposed in 1/4 of the Mn–Mn pairs at 3.68 Å and half at 6.76 Å", "energy_meV_per_magnetic_atom": 2.0}, {"order": "spins opposed in 1/4 of the Mn–Mn pairs at 3.68 Å and none at 6.76 Å", "energy_meV_per_magnetic_atom": 2.2}, {"order": "spins opposed in half of the Mn–Mn pairs at 3.68 Å and all at 6.76 Å", "energy_meV_per_magnetic_atom": 3.7}, {"order": "spins opposed in all of the Mn–Mn pairs at 3.68 Å and none at 6.76 Å", "energy_meV_per_magnetic_atom": 7.1}]}, "ground_state": {"method": "r²SCAN+U", "program": "dft", "energy_above_hull_meV_per_atom": 0}, "notes_on_the_results": {"notes": ["By their coarse meshes of k-points, the list's energies can be several meV off.", "This is the lowest state found from seven collinear starts. The list's distances and energies, per Mn, are from rougher runs with fewer k-points, on the structure relaxed from parallel spins. With the full k-points, and relaxed only where that promised a gain, the best other state lies 2.0 meV per Mn higher. The list leaves out further states, from +4.3 up.", "The electrons with a U may settle in several states, and this is the lowest that a search found in this cell."]}}